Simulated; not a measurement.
{"formula": "TiS2", "space_group": "R-3m", "property": "lattice thermal conductivity", "of": {"temperature_K": 300}, "method": {"name": "harmonic phonons by finite displacements in r²SCAN+rVV10", "program": "Our DFT code for the forces and phonopy 4.13 for the interpolation, with our own scripts for the force constants and sums", "known_error": "In our tests of r²SCAN, 11 of 136 crystals with a measured structure had an imaginary mode, and in 7 crystals whose lowest mode was at 20i to 73i cm⁻¹, VASP's lay within 9 cm⁻¹ of it."}, "notes": ["The electrons are smeared by 0.15 eV, which weakens any anomaly that comes from the Fermi surface.", "In a metal an imaginary mode can depend on the functional: in our test on a compound without moments, one of about 70i cm⁻¹ in r²SCAN was a real 75 in PBEsol.", "The k-points can move a metal's low modes far: in our tests a denser mesh raised one by half in one metal, and made a large imaginary one real in another.", "Wavevectors q are in the reciprocal axes of the conventional cell.", "The remaining notes are on the crystal's structure and ground state.", "A crystal with this formula and space group has been made, but this one began from another, predicted structure, and needn't have the same arrangement of atoms."], "caution": "Some of these results are doubtful; see the notes after them.", "values": {"conductivity_W_per_m_K": null}, "structure": {"cell": {"a": 3.411, "c": 17.816}, "sites": [["Ti", "3a", 0, 0, 0], ["S", "6c", 0, 0, 0.2544]], "relaxed_in": "r²SCAN+rVV10", "starting_structure": "a calculated one from the Open Quantum Materials Database"}, "ground_state": {"method": "r²SCAN+rVV10", "program": "our DFT code", "energy_above_hull_meV_per_atom": 10, "magnetic_order": "none"}, "notes_on_the_results": {"notes": ["No conductivity was calculated, since the Boltzmann equation needs every phonon to be real.", "The imaginary modes weren't calculated again with more k-points, although too few can make one where the bands are steep.", "There are imaginary modes at 2 of the 8 wavevectors that were calculated. The lowest calculated mode is 53i cm⁻¹ at q = (0, 1/2, 1). It has 89% of its kinetic energy on Ti and 11% on S, and moves the atoms mostly perpendicular to c. Ti moves furthest. So the crystal, as calculated, would distort at 0 K, unless zero-point motion prevents it. Heat can make such a structure stable, which harmonic phonons can't show.", "The remaining notes are on the crystal's structure and ground state.", "The crystal lies 10 meV per atom above another structure of this formula, one from the Materials Project in space group P-3m1.", "In r²SCAN+rVV10, a gap as narrow as this crystal's is often half the real one, or less."]}, "run_times": {"this_property": ["Our DFT code, r²SCAN+rVV10 single point (3 atoms, 3,136 k-points): 13 s on 4 vCPUs (Intel Xeon).", "Our DFT code, r²SCAN+rVV10 single point, 26 runs: from 13 s (3 atoms, 3,136 k-points) to 87 s (12 atoms, 784 k-points) on 16 vCPUs, summing to 18 min.", "phonopy, phonon spectrum and thermal properties from given force constants (3 atoms): 1 s on 4 vCPUs (AMD EPYC).", "phonopy, phonon density of states from given force constants (3 atoms): 1 s on 4 vCPUs (AMD EPYC).", "Together these used 4.9 vCPU-hours."]}}